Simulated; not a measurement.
{"formula": "CoF2", "space_group": "P4_2/mnm", "property": "altermagnetism and spin splitting", "method": {"name": "r²SCAN+U (U = 2.3 eV on Co)", "program": "dft", "known_error": "Its classing of a given order agreed with a second analysis for all 137 antiferromagnets in our tests, and r²SCAN overstated the largest splitting by 40% in the one metal that we set against photoemission (Yang et al., arXiv:2405.12575)."}, "notes": ["A mean splitting is over a k-mesh with points where symmetry allows no splitting, which in our tests made it typically 5% too low, and can hide most of a small one.", "The search can miss an order that alternates from cell to cell, which would be no altermagnet. In our tests on 166 altermagnets that such a search had put below all other sorts of order, a missed one cut that lead by over 25% in a quarter of them, and lay below the altermagnet in two.", "The remaining notes are on the crystal's structure and ground state.", "In our tests on five chlorides and bromides, the gap in r²SCAN with a U was up to 1.5 eV too narrow. We have tested no fluoride, whose gap may be several eV too narrow.", "r²SCAN+U can choose the wrong magnetic order, or give one to a crystal that really has none."], "values": {"is_altermagnet": true, "largest_spin_moment_within_a_sphere_μB": 2.64, "wave_type": "d", "mean_splitting_in_the_top_1_eV_of_filled_states_eV": 0.043, "mean_splitting_in_the_bottom_1_eV_of_empty_states_eV": 0.007, "largest_splitting_in_those_filled_states_eV": 0.398, "is_clearly_below_other_sorts_of_order": true, "best_other_order_less_best_altermagnet_meV_per_magnetic_atom": 2.2}, "measured": ["Measured: ordered moment 2.57 μB (for Co, at a low temperature).", "Measured: ordered moment 2.57 μB (rutile, powder, for Co, neutron diffraction)."], "structure": {"cell": {"a": 4.684, "c": 3.2}, "sites": [["Co", "2a", 0, 0, 0], ["F", "4f", 0.3046, 0.3046, 0]], "relaxed_in": "r²SCAN+U (U = 2.3 eV on Co)", "starting_structure": "a measured one from the Crystallography Open Database"}, "ground_state": {"method": "r²SCAN+U", "program": "dft", "energy_above_hull_meV_per_atom": 0, "magnetic_order": "antiferromagnetic"}, "notes_on_the_results": {"notes": ["In the calculated order, spins are parallel out to 3.20 Å, and opposed in all of the Co–Co pairs at 3.68 Å and in none at 4.68 Å. The real crystal's pattern can be another.", "It is an altermagnet, of d-wave type. No translation or inversion takes one spin's atoms to the other's, but a fourfold screw rotation does. So the two spins' bands are split, with a sign that changes across two surfaces through Γ. Of the orders that were searched, the best that isn't an altermagnet lies 2.2 meV per Co higher. That compares the best order of each sort on the structure and k-points of the search's rougher runs, and so leaves out what each gains by relaxing.", "The splittings leave out spin–orbit coupling, and are between each band and the same band of the other spin at its k-point. The largest splitting found in the top 1 eV of the filled states is 0.40 eV, between −1.39 and −1.00 eV from the valence top, at a point near k = (0.21, 0.21, 0.31). Bands are paired in order of energy, which understates a splitting where they cross. Here k is in the reciprocal axes of the conventional cell."]}}